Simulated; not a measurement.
{"formula": "VNi6Cu2", "space_group": "P-62m", "property": "Bader charges", "method": {"name": "r²SCAN, with Bader's analysis of the density", "program": "our DFT code", "known_error": "In our tests on over 100 crystals, our DFT code's and VASP's mean charges of an element differed by 0.01 e in the median, and by about 0.3 e at most, in perchlorates, where our DFT code's match a calculation with all the electrons."}, "notes": ["Sites are numbered by element in the order of the structure's list, and are given only where an element's atoms differ by 0.05 e or more.", "A Bader charge is not an oxidation state: in a salt it's usually smaller, and in an alloy it also counts how the atoms share the space.", "Our own script averages the atoms' charges, and gives any maximum of the density on a bond between two like atoms of a non-metal or metalloid to those atoms.", "Electrons between the atoms, as in an electride, count as an atom's unless the density has a maximum there."], "values": {"mean_charges_e": {"V": 0.97, "Ni": -0.16, "Cu": 0.01}, "charges_of_unlike_sites_e": {"Ni1": -0.11, "Ni2": -0.22}, "mean_basin_volumes_Å3": {"V": 9.0, "Ni": 11.3, "Cu": 11.0}}, "structure": {"cell": {"a": 6.814, "c": 2.452}, "sites": [["V", "1a", 0, 0, 0], ["Ni", "3f", 0.3489, 0, 0], ["Ni", "3g", 0.6946, 0, 0.5], ["Cu", "2d", "1/3", "2/3", 0.5]], "relaxed_in": "r²SCAN", "starting_structure": "a calculated one from the Alexandria database"}, "ground_state": {"method": "r²SCAN", "program": "our DFT code", "energy_above_hull_meV_per_atom": 117, "magnetic_order": "none"}, "run_times": {"this_property": ["Our DFT code, r²SCAN single point with Bader charges (9 atoms, 1,280 k-points): 71 s on 4 vCPUs (Intel Xeon)."]}}